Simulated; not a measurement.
{"formula": "Y2Ti2O7", "space_group": "Fd-3m", "property": "core-level binding energy in X-ray photoemission", "of": {"line": "Y 3d5/2"}, "method": {"name": "HSE06 without the valence electrons' spin–orbit coupling, with a core electron taken out of one atom in a supercell of 88 atoms, and the valence electrons relaxed (ΔSCF)", "program": "dft", "known_error": "In our tests without moments, this calculation in HSE06 put 15 measured lines of elements past Ti too low by 0.4 to 2.8 eV, so only differences between one element's crystals should be set against measurements."}, "notes": ["The hole leaves the supercell charged. The DFT code adds 0.38 eV for its periodic images, with the electrons' permittivity of 5.4 that it gives in r²SCAN.", "Counted from the valence band's top, an energy tells as much of that top as of the atom's charge, and a spectrum that is counted from the Fermi level would lie higher.", "The energies are the calculation's own, with no measured line to set their scale. In the supercell, the DFT code's search for a lower state of the electrons was off. Satellites, vibrations and surfaces are left out.", "The remaining notes are on the crystal's structure and ground state.", "A real form can lie above another if it is made at high pressure or temperature. DFT can also misrank two forms, as r²SCAN puts rutile above anatase, and hcp Co above bcc.", "In a wide-gap oxide of Ti, V, Nb, Ta, Mo or W, the gap in r²SCAN is typically 0 to 15% below the measured edge of absorption, by our tests."], "values": {"binding_energy_from_the_valence_band_top_eV": 153.69, "counted_from": "the valence band's top"}, "structure": {"origin_choice": 2, "cell": {"a": 10.095}, "sites": [["Y", "16c", 0, 0, 0], ["Ti", "16d", 0.5, 0.5, 0.5], ["O", "8a", 0.125, 0.125, 0.125], ["O", "48f", 0.4204, 0.125, 0.125]], "relaxed_in": "r²SCAN", "starting_structure": "a measured one from the Crystallography Open Database"}, "ground_state": {"method": "r²SCAN", "program": "dft", "energy_above_hull_meV_per_atom": 9, "magnetic_order": "none"}, "notes_on_the_results": {"notes": ["The same calculation in plain r²SCAN gives 155.69 eV. Part of that difference is the core's own, and alike in all of the element's crystals.", "The remaining notes are on the crystal's structure and ground state.", "The crystal lies 9 meV per atom above another structure of this formula, one built by analogy with a form of Nd₂Ti₂O₇, in space group P2_1."]}, "run_times": {"this_property": ["HSE06 single point (22 atoms, 16 k-points): 11 s on 16 vCPUs (AMD EPYC).", "r²SCAN DFPT permittivity and Born charges with their ground state (22 atoms, 4×4×4 k-mesh, 4×4×4 k-mesh for the density and further k-points of its own for the field's response): 13 s on 16 vCPUs (Intel Xeon).", "pydefect, image-charge correction: 2 s on 4 vCPUs (AMD EPYC).", "HSE06 ΔSCF core-level binding energy from a ground state and a spin-polarised core-hole run (88 atoms, 4 k-points): 17 min on 16 vCPUs (AMD EPYC).", "r²SCAN single point (22 atoms, 16 k-points): 6 s on 4 vCPUs (AMD EPYC).", "r²SCAN ΔSCF core-level binding energy from a ground state and a spin-polarised core-hole run (88 atoms, 4 k-points): 37 s on 16 vCPUs (AMD EPYC).", "Together these used 4.7 vCPU-hours."]}}